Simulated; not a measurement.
{"material": "amorphous Zr₇₅Al₁₃Si₁₂ oxide", "nominal_atomic_percent": {"Al": 4.43, "O": 65.93, "Si": 4.09, "Zr": 25.55}, "how_its_cells_were_made": "The learned potential PET-MAD-S 1.6 cooled 6 melts of about 99 atoms (starting temperature 3300 to 4100 K) at 73 to 91 K/ps, with its pressure corrected to DFT's, to 45% of their starting temperature, and then to 300 K in a few ps. VASP, in r²SCAN+rVV10 without spin, then relaxed each glass's atoms and volume at 0 K. Springs kept the hot anions from pairing. So fast a quench leaves more disorder than a real glass has, and the composition may really crystallise or unmix.", "cell": "Number 2 of 6. One cell's values scatter about the glass's.", "atoms_in_the_cell": {"Al": 4, "O": 64, "Si": 4, "Zr": 25}, "structure": {"method": "A learned potential's quench, last relaxed in r²SCAN+rVV10 by our DFT code.", "cubic_cell_side_angstrom": 10.669, "positions_angstrom": {"Al": [[5.79, 5.02, 0.6], [9.19, 8.83, 7.83], [7.74, 8.03, 5.14], [8.66, 4.85, 0.52]], "O": [[8.56, 5.21, 8.13], [1.06, 2.14, 5.8], [2.23, 4.65, 1.37], [5.66, 10.17, 8.09], [9.25, 3.3, 10.45], [10.6, 7.76, 7.08], [6.46, 9.24, 5.65], [1.45, 10.45, 7.35], [1.24, 9.83, 4.74], [7.33, 4.64, 1.77], [2.38, 6.22, 8.8], [8.69, 1.92, 2.08], [2.59, 10.09, 0.04], [9.55, 1.24, 4.79], [8.75, 9.34, 4.37], [9.98, 8.48, 2.09], [9.97, 2.57, 7.89], [5.29, 9.51, 10.65], [7.05, 4.58, 9.98], [9.08, 10.64, 0.22], [5.37, 4.93, 4.69], [7.51, 8.91, 1.36], [8.92, 6.45, 10.42], [8.73, 10.37, 7.24], [8.09, 7.58, 6.91], [4.87, 9.47, 2.92], [5.04, 2.3, 3.58], [4.28, 5.16, 10.21], [3.35, 1.8, 0.75], [10.54, 0.2, 2.43], [3.36, 5.5, 6.48], [6.68, 0.83, 1.02], [0.95, 7.42, 10.53], [4.86, 6.45, 2.59], [3.35, 1.17, 8.84], [2.3, 3.43, 8.0], [6.94, 0.53, 3.59], [5.91, 1.12, 5.87], [2.38, 3.92, 3.91], [4.06, 2.69, 6.2], [8.26, 4.77, 5.66], [5.46, 6.76, 7.97], [0.93, 2.54, 2.17], [1.08, 1.42, 10.01], [10.1, 3.96, 4.01], [7.47, 3.24, 3.99], [3.52, 8.69, 8.77], [6.95, 6.89, 3.97], [2.52, 8.24, 6.56], [6.23, 6.74, 0.19], [3.66, 7.82, 0.66], [2.88, 1.08, 3.5], [0.38, 4.68, 6.32], [6.77, 1.61, 9.08], [4.68, 7.43, 5.19], [8.0, 8.59, 9.3], [7.84, 2.4, 6.58], [9.75, 5.26, 1.91], [5.1, 3.62, 1.47], [5.84, 3.66, 7.7], [10.47, 9.11, 9.1], [1.18, 6.75, 3.44], [9.37, 6.86, 4.63], [3.72, 10.29, 5.88]], "Si": [[5.33, 6.42, 4.14], [2.17, 9.75, 6.08], [2.63, 0.98, 10.29], [3.78, 9.07, 10.3]], "Zr": [[1.17, 1.82, 7.91], [9.68, 8.29, 0.13], [8.42, 10.44, 2.39], [4.78, 0.3, 4.16], [7.27, 6.61, 9.05], [4.19, 5.07, 8.16], [0.88, 1.22, 3.81], [6.67, 2.45, 2.26], [2.39, 3.92, 5.94], [4.82, 8.52, 6.86], [10.2, 1.74, 0.84], [0.02, 8.27, 3.86], [0.85, 4.88, 2.85], [1.47, 8.08, 8.43], [5.09, 1.39, 7.77], [7.04, 10.46, 10.03], [8.01, 3.23, 8.62], [6.05, 3.29, 5.54], [5.64, 8.14, 1.66], [3.37, 2.92, 2.36], [8.36, 5.07, 3.58], [7.84, 0.32, 5.63], [9.64, 3.0, 5.78], [9.62, 6.02, 6.58], [2.57, 6.18, 0.13]]}}, "density": {"method": "The volume that VASP's r²SCAN+rVV10 gave after the learned potential's quench.", "known_error": "It was 4% from the measured density (root mean square) in 45 oxide glasses and dense films.", "g_per_cm3": 4.82}, "thermal_conductivity": {"method": "Calculated by the harmonic theory of Allen and Feldman, in r²SCAN+rVV10 without spin, by our plane-wave PAW DFT code. That relaxed the cell's atoms again at its volume, to 0.003 eV/Å, and found its force constants by perturbation theory, at 500 eV and Γ. They were interpolated to 4×4×4 wavevectors, with the long-ranged forces of the Born charges. A mode's diffusivity sums its couplings to the others by the heat flux, and we gave that sum's delta function a Gaussian's standard deviation of 1.2 meV, which is four spacings of the lower half of the modes. The modes have Bose–Einstein statistics, and the structure is frozen at every temperature. Anharmonicity, the long free paths of sound waves, any electrons' heat and a film's interfaces are left out.", "known_error": "It usually reads low, and it failed its check on films. For about 55 bulk oxide glasses at room temperature, it gave a median 0.8 of the measured value, and 0.65 to 1.1 for eight in ten. About a quarter of those were measured as diffusivities, which we multiplied by our own heat capacities. For 19 oxide and nitride films the median was 0.8 too, but that range was 0.5 to 1.6, and it predicted the changes between one laboratory's films no better than assuming none. In–Zn and In–Ga–Zn oxides read 0.45 to 0.75, and no oxide of Hf or Zr could be checked. Other temperatures are nearly unchecked, and the cold values can be much lower still, as Si₃N₄'s was at 100 K.", "cautions": ["Some of these results are doubtful; see the notes after them."], "at_300_k_w_per_m_k": 0.976, "along_x_y_and_z_at_300_k_w_per_m_k": [0.998, 0.945, 0.984], "by_temperature_w_per_m_k": {"100 K": 0.466, "150 K": 0.665, "200 K": 0.806, "250 K": 0.906, "300 K": 0.976, "400 K": 1.06, "500 K": 1.11, "600 K": 1.14}, "notes_on_the_results": {"cautions": ["In this cell, some interpolated modes away from Γ are imaginary, and are left out."]}}, "dielectric_response": {"method": "Perturbation theory in r²SCAN+rVV10 by our DFT code, on a shifted 2×2×2 mesh, with the ions' part from the harmonic modes at Γ. One soft mode can dominate that part in a cell.", "known_error": "These weren't themselves checked against measurements. In 356 oxide cells both constants were a median 2% above those of a method in VASP, whose static constant erred by about 25% against measured oxides. That one was 1.6 to 1.8 times too high for five of nine films with much La or Zr, and only 0.4 to 0.6 of the four highest measured constants, those of Nb₂O₅, SrTa₂O₆, LaLuO₃ and a bismuth borate.", "electronic_dielectric_constant": 4.16, "static_dielectric_constant": 23.1, "mean_born_charges_e": {"Al": 3.06, "O": -2.38, "Si": 3.54, "Zr": 5.03}}, "run_times": ["r²SCAN+rVV10 relaxation, perturbation theory with a field and Allen–Feldman sums in our DFT code (97 atoms): 476 s on 16 vCPUs (AMD EPYC)."]}